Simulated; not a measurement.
{"formula": "Na3In3TeS8", "space_group": "R-3m", "property": "electric field gradients and quadrupole couplings", "method": {"name": "r²SCAN", "program": "dft", "known_error": "In our tests on 74 crystals, 83 quadrupole couplings of various elements lay typically 10% from the measured ones, and within 25% four times in five, though small ones can be far off."}, "notes": ["The gradients are for atoms at rest. Vzz is the tensor's principal value of largest size. A coupling is the size of eQVzz/h, for the isotope's tabulated quadrupole moment Q (Stone, IAEA, INDC(NDS)-0833, 2021). A site's number counts its element's sites in the structure's order.", "Spin–orbit coupling is left out, which can move the gradients at and beside In and Te. In our tests it moved some heavy elements' by next to nothing, and Bi's in Bi₂Se₃ by over half.", "The remaining notes are on the crystal's structure and ground state.", "The gap in r²SCAN is typically 20 to 30% too narrow, by our tests."], "caution": "Some of these results are doubtful; see the notes after them.", "values": {"sites": {"Na": {"Vzz_1e21_V_per_m2": -0.23, "asymmetry": 0.7, "isotope": "23Na", "quadrupole_coupling_size_MHz": 0.591, "highest_NQR_line_MHz": 0.319}, "In": {"Vzz_1e21_V_per_m2": 1.08, "asymmetry": 0.89, "Vzz_axis": "at 70° to its shortest bond (to S)", "isotope": "115In", "quadrupole_coupling_size_MHz": 20.1, "highest_NQR_line_MHz": 3.12}, "Te": {"Vzz_1e21_V_per_m2": 0.063, "asymmetry": 0.0}, "S1": {"Vzz_1e21_V_per_m2": -2.22, "asymmetry": 0.0, "isotope": "33S", "quadrupole_coupling_size_MHz": 3.72, "highest_NQR_line_MHz": 1.86}, "S2": {"Vzz_1e21_V_per_m2": 5.2, "asymmetry": 0.51, "isotope": "33S", "quadrupole_coupling_size_MHz": 8.72, "highest_NQR_line_MHz": 4.54}}}, "structure": {"cell": {"a": 7.623, "c": 20.149}, "sites": [["Na", "9d", 0.5, 0, 0.5], ["In", "9e", 0.5, 0, 0], ["Te", "3a", 0, 0, 0], ["S", "6c", 0, 0, 0.2612], ["S", "18h", 0.165, 0.835, 0.5926]], "relaxed_in": "r²SCAN", "starting_structure": "a calculated one from the Alexandria database"}, "ground_state": {"method": "r²SCAN", "program": "dft", "energy_above_hull_meV_per_atom": 20, "magnetic_order": "none"}, "notes_on_the_results": {"notes": ["By Löwdin's projections, In's p orbital along the axis of Vzz holds 0.52 electrons, and the two across it 0.52 each on average. These counts move charge from anions to cations, so they compare only between sites with like neighbours, and to about 0.03 electron. In our tests an imbalance of under 0.2 electron followed the gradient poorly.", "Where the asymmetry is near 1, Vzz's sign and axis say little."]}, "run_times": {"this_property": ["r²SCAN single point with electric field gradients (15 atoms, 5×5×5 k-mesh): 15 s on 4 vCPUs (Intel Xeon).", "r²SCAN single point (15 atoms, 5×5×5 k-mesh): 19 s on 4 vCPUs (Intel Xeon).", "Together these used 2.3 vCPU-minutes."]}}